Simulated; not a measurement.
{"formula": "Hf2Ag3Au", "space_group": "P4mm", "property": "orbital make-up of the electronic states", "method": {"name": "r²SCAN, with Löwdin's projections of the states", "program": "our DFT code", "known_error": "In our tests on 61 crystals, our DFT code and VASP agreed within 0.05 eV on a centre and 1 point on a share nine times in ten, but another choice of orbitals often changes a share by 10 to 60% of itself, and typically moves a centre by 0.1 eV, or by 0.3 for an early metal's d and 0.7 for a metal's p."}, "notes": ["Our DFT code projects the states on free atoms' orbitals, made orthogonal by Löwdin's method, and our own script averages over energy, so counts and shares are approximate.", "A shell's centre is the mean energy of the middle 80% of its filled states, over all its element's atoms, and its marks are the means around their 10% and 90% points. Its count includes its share of the bonds, so a formally empty shell has one too.", "Energies are from the Fermi level, and states are counted down to −12 eV, or −17 for Hf 5d. A shell may have gaps between its marks, so its centre is a mean and needn't be a level. Weight in a distant band can pull a mark far out, and the centre too.", "Densities of states are of both spins, and are converged to about 5%, except beside narrow peaks and in dips. Those at the Fermi level are averaged over about 0.1 eV, so beside a steep edge they take in its tail.", "The rest of the states lies in shells that aren't named, such as most elements' outer s, or in no orbital, as between the atoms. Most metals' empty p shells aren't projected on, so their neighbours' counts and shares take in part of that weight.", "These states are calculated without spin–orbit coupling, which would split Au 5d and Hf 5d."], "caution": "The crystal's structure or ground state is in some doubt; see the notes after the results.", "values": {"filled_shells": {"Hf 5d": {"electrons_per_atom": 3.2, "centre_eV": -2.86, "lower_mark_eV": -6.7, "upper_mark_eV": -0.5}, "Ag 4d": {"electrons_per_atom": 9.7, "centre_eV": -5.89, "lower_mark_eV": -6.9, "upper_mark_eV": -4.7}, "Au 5d": {"electrons_per_atom": 9.5, "centre_eV": -5.74, "lower_mark_eV": -7.0, "upper_mark_eV": -4.4}}, "states_at_the_fermi_level_per_eV_per_atom": 0.31, "mean_states_per_eV_per_atom_in_ranges_from_the_fermi_level": {"−1.5 to 0 eV": 0.35, "−0.3 to 0 eV": 0.25, "0 to 0.3 eV": 0.46, "0 to 1.5 eV": 0.8}, "shares_at_the_fermi_level_percent": {"Hf 5d": 72, "Ag 4d": 7, "Au 5d": 3, "the rest": 18}, "states_at_the_fermi_level_per_eV_per_atom_of_its_element": {"Hf 5d": 0.67, "Ag 4d": 0.041, "Au 5d": 0.061}}, "structure": {"cell": {"a": 3.523, "c": 8.887}, "sites": [["Hf", "1a", 0, 0, 0], ["Hf", "1b", 0.5, 0.5, 0.4936], ["Ag", "1a", 0, 0, 0.327], ["Ag", "1a", 0, 0, 0.6675], ["Ag", "1b", 0.5, 0.5, 0.8228], ["Au", "1b", 0.5, 0.5, 0.1626]], "relaxed_in": "r²SCAN", "starting_structure": "a calculated one from the Open Quantum Materials Database"}, "ground_state": {"method": "r²SCAN", "program": "our DFT code", "energy_above_hull_meV_per_atom": 84, "magnetic_order": "antiferromagnetic", "kind_of_order_is_decided_in_this_method": false}, "notes_on_the_results": {"notes": ["Within 1.5 eV of the Fermi level the density of states, per eV and atom and averaged over about 0.1 eV, is highest (1.29) at +1.10 eV. Within 1.5 eV of the Fermi level it is lowest (0.24) at −0.15 eV.", "The remaining notes are on the crystal's structure and ground state.", "The magnetic order is undecided, since the lowest states are too close to rank with confidence. DFT often gives a metal weak moments that the real one lacks, so this one's may not be real."]}, "run_times": {"this_property": ["Our DFT code, r²SCAN single point with density of states, 2 runs (12 atoms, 1,444-point k-mesh for the density of states, spin-polarised): 2.6 min (300 k-points) and 3.6 min (675 k-points) on 16 vCPUs (AMD EPYC)."]}}